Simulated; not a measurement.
{"formula": "Nb2Ir2Au", "space_group": "P4/mbm", "property": "Bader charges", "method": {"name": "r²SCAN, with Bader's analysis of the density", "program": "our DFT code", "known_error": "In our tests on over 100 crystals, our DFT code's and VASP's mean charges of an element differed by 0.01 e in the median, and by about 0.3 e at most, in perchlorates, where our DFT code's match a calculation with all the electrons."}, "notes": ["A Bader charge is not an oxidation state: in a salt it's usually smaller, and in an alloy it also counts how the atoms share the space.", "Our own script averages the atoms' charges, and gives any maximum of the density on a bond between two like atoms of a non-metal or metalloid to those atoms.", "Electrons between the atoms, as in an electride, count as an atom's unless the density has a maximum there.", "The values leave out spin–orbit coupling."], "values": {"mean_charges_e": {"Nb": 1.46, "Ir": -1.21, "Au": -0.5}, "mean_basin_volumes_Å3": {"Nb": 12.6, "Ir": 19.3, "Au": 20.7}}, "structure": {"cell": {"a": 7.602, "c": 2.923}, "sites": [["Nb", "4g", 0.1643, 0.6643, 0], ["Ir", "4h", 0.3682, 0.8682, 0.5], ["Au", "2b", 0, 0, 0.5]], "relaxed_in": "r²SCAN", "starting_structure": "a calculated one from the Alexandria database"}, "ground_state": {"method": "r²SCAN", "program": "our DFT code", "energy_above_hull_meV_per_atom": 44, "magnetic_order": "none"}, "run_times": {"this_property": ["Our DFT code, r²SCAN single point with Bader charges (10 atoms, 550 k-points): 38 s on 4 vCPUs (AMD EPYC)."]}}